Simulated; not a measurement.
{"formula": "Mn3(SeO3)4", "space_group": "P-1", "property": "refractive index and optical absorption", "method": {"name": "r²SCAN+U+rVV10 by independent particles, moved to HSE06's gap, without excitons, local fields, phonons or spin–orbit coupling", "program": "dft", "known_error": "We have no test on magnets, and in our tests on 54 other crystals with direct gaps over 1.2 eV, it missed the refractive index measured below the gap by 3% on average."}, "notes": ["The onsets share the error of HSE06's gap. In our tests on 44 magnetic insulators of 3d metals, HSE06 missed the measured gap, mostly an edge of absorption, by 0.7 eV on average, and was usually too wide.", "Coordinates of k are in the reciprocal axes of the conventional cell.", "The remaining notes are on the crystal's structure and ground state.", "In our tests on oxides, the gap in r²SCAN with a U missed measured ones by 0.5 eV on average, and was about as often too wide as too narrow.", "r²SCAN+U+rVV10 can choose the wrong magnetic order, or give one to a crystal that really has none."], "caution": "Some of these results are doubtful; see the notes after them.", "values": {"refractive_index_at_long_wavelengths": 2.03, "electronic_permittivity": 4.11, "refractive_index_at_589_nm": 2.17, "refractive_index_at_589_nm_by_polarisation": {"at 38° from a": 2.04, "at 34° from b": 2.14, "at 32° from c": 2.31}, "birefringence_at_long_wavelengths": 0.164, "birefringence_at_589_nm": 0.27, "abbe_number": null, "onset_of_direct_absorption_at_1_per_μm_eV": 2.01, "onset_above_band_gap_eV": 0.16, "onset_of_direct_absorption_at_10_per_μm_eV": 2.72, "direct_absorption_at_589_nm_per_μm": 1.4, "efficiency_of_an_ideal_solar_cell_0.5_μm_thick_by_direct_absorption_percent": 19.0}, "structure": {"cell": {"a": 8.277, "b": 8.245, "c": 9.957, "alpha": 73.1, "beta": 93.73, "gamma": 57.71}, "sites": [["Mn", "1a", 0, 0, 0], ["Mn", "1b", 0, 0, 0.5], ["Mn", "2i", 0.0686, 0.2487, 0.2304], ["Mn", "2i", 0.0629, 0.6103, 0.3235], ["Se", "2i", 0.2697, 0.1933, 0.9644], ["Se", "2i", 0.2941, 0.1272, 0.5695], ["Se", "2i", 0.3071, 0.6766, 0.8355], ["Se", "2i", 0.3542, 0.7174, 0.329], ["O", "2i", 0.0479, 0.4216, 0.8647], ["O", "2i", 0.1018, 0.102, 0.6017], ["O", "2i", 0.1039, 0.7495, 0.9132], ["O", "2i", 0.1501, 0.7973, 0.1931], ["O", "2i", 0.141, 0.7261, 0.6745], ["O", "2i", 0.2011, 0.2799, 0.3846], ["O", "2i", 0.2206, 0.31, 0.6372], ["O", "2i", 0.2366, 0.9143, 0.3942], ["O", "2i", 0.2159, 0.0209, 0.9587], ["O", "2i", 0.2801, 0.1765, 0.1409], ["O", "2i", 0.3358, 0.5308, 0.4352], ["O", "2i", 0.4431, 0.4235, 0.9046]], "relaxed_in": "r²SCAN+U+rVV10 (U = 1.7 eV on Mn)", "starting_structure": "a calculated one from the Materials Project"}, "ground_state": {"method": "r²SCAN+U+rVV10", "program": "dft", "energy_above_hull_meV_per_atom": 42, "magnetic_order": "ferromagnetic", "kind_of_order_is_decided_in_this_method": false}, "notes_on_the_results": {"notes": ["Every transition is moved up by 1.17 eV, which makes the least direct gap 1.97 eV, as in HSE06. The band gap in HSE06 is 1.85 eV, and without phonons nothing is absorbed between the two.", "The transition across r²SCAN+U+rVV10's least direct gap, at the zone-boundary point k = (0.5, 0, 0), is forbidden or nearly so: its Kane energy 2|p|²/m is under 0.01 eV. No transition at that point up to 3.0 eV higher has a mean Kane energy of 1 eV.", "Some polarisation reaches 1 per μm at 2.00 eV, and at 2.31 eV all of them do, a spread of 0.32 eV. The first polarisation lies at 22° from b and the last at 23° from a, 66° apart.", "Up to 9 eV, the mean ε₂, smoothed by 0.1 eV, has peaks of 1.5 at 2.8 eV, 1.3 at 4.0 eV and 4.3 at 7.2 eV.", "Light of 589 nm lies above the direct gap, so the index there is the real part of a complex one, which we haven't tested and which can change fast with the wavelength. The mean index rises by 0.0623 from 656 to 486 nm, for an Abbe number of 18.8, which doesn't count, since the crystal absorbs at or near those wavelengths.", "Sunlight (AM1.5G) offers 18.2 mA/cm² above the band gap of 1.85 eV, of which a film 500 nm thick on a mirror, with no reflection at its front, absorbs 13.3 by direct transitions. With only the radiative loss of a perfect absorber with that gap, a film's efficiency would be 19.0%. That is as uncertain as the absorption near the edge.", "The shift exceeds the gap that it corrects, so the strength of the absorption near the edge is uncertain. Where that absorption is strong, the index is uncertain too, even at long wavelengths. In a magnet one shift for all transitions is crude, and those within an ion's own shell, which colour many such crystals, are missing. Local fields would lower the index and the absorption most for light polarised perpendicular to its layers. In our tests on four layered semiconductors, that index less the one within the layers was 0.2 to 0.6 too high, so a large birefringence may be half the real one, and a small one many times too small or of the wrong sign.", "The remaining notes are on the crystal's structure and ground state.", "The crystal's relaxation moved far from the starting structure.", "The magnetic order is undecided, since the lowest states are too close to rank with confidence.", "The gap depends on the order: in r²SCAN+U+rVV10 and on the same k-points, another state, with opposed spins and no net moment, has a gap that is 0.22 eV wider."]}, "run_times": {"this_property": ["HSE06 single point with band energies (38 atoms, 18 k-points, bands at 7 k-points, spin-polarised): 76 s on 32 vCPUs (AMD EPYC).", "r²SCAN+U+rVV10 single point with independent-particle optics (38 atoms, 96 k-points, 337 bands, k·p interpolation between the k-points, spin-polarised): 5.4 min on 16 vCPUs (AMD EPYC).", "r²SCAN+U+rVV10 single point with independent-particle optics (38 atoms, 96 k-points, 1 k-point for the optics, 79 empty bands, spin-polarised): 5.5 min on 16 vCPUs (AMD EPYC).", "Together these used 3.6 vCPU-hours."]}}